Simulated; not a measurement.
{"formula": "CsSbO2", "space_group": "C2/c", "property": "effective masses", "method": {"name": "r²SCAN without spin–orbit coupling or phonons, as the bare bands' conductivity masses, averaged over each edge's carriers at 300 K", "program": "The DFT code and BoltzTraP2 26.3.1", "known_error": "We have no test on bands as narrow as its holes', whose masses depend strongly on the functional, and whose real carriers often hop as small polarons, while in our tests the electrons' masses of 12 semiconductors were 8% off HSE06's."}, "notes": ["A carrier's mass is the harmonic mean over directions.", "The distance to the next band is the least at one k-point, among the states within 0.1 eV of the edge.", "Coordinates of k are in the reciprocal axes of the conventional cell.", "The remaining notes are on the crystal's structure and ground state.", "The gap in r²SCAN is typically 20 to 30% too narrow, by our tests."], "values": {"electron_mass_mₑ": 1.1, "electron_masses_by_direction_mₑ": {"along c": 0.94, "along b": 1.2, "normal to the bc plane": 1.3}, "electron_density_of_states_mass_mₑ": 1.7, "effective_density_of_conduction_states_at_300_K_per_cm3": 5.8e+19, "conduction_bottom_at": "near k = (0.75, 0, −0.04)", "distance_to_the_next_conduction_band_eV": 0.77, "hole_mass_mₑ": 3.4, "hole_masses_by_direction_mₑ": {"at 2° from c": 1.3, "along b": 17, "at 2° from the normal to the bc plane": 20}, "hole_density_of_states_mass_mₑ": 9.6, "effective_density_of_valence_states_at_300_K_per_cm3": 7.5e+20, "valence_top_at": "near k = (0, 0.5, 0)", "distance_to_the_next_valence_band_eV": 0.97}, "structure": {"cell": {"a": 8.119, "b": 10.004, "c": 5.583, "beta": 121.77}, "sites": [["Cs", "4e", 0, 0.1478, 0.25], ["Sb", "4e", 0, 0.5797, 0.25], ["O", "8f", 0.1706, 0.4577, 0.2012]], "relaxed_in": "r²SCAN", "starting_structure": "a measured one from the Crystallography Open Database"}, "ground_state": {"method": "r²SCAN", "program": "dft", "energy_above_hull_meV_per_atom": 0, "magnetic_order": "none"}, "run_times": {"this_property": ["r²SCAN single point with band energies, 2 runs (8 atoms, 48 k-points): 6 s (bands at 2 k-points) and 11 s (bands at 89 k-points) on 4 vCPUs (AMD EPYC).", "r²SCAN single point with band energies, 4 runs (8 atoms, 48 k-points): from 12 s (bands at 255 k-points) to 13 s (bands at 320 k-points) on 16 vCPUs (AMD EPYC), summing to 50 s.", "BoltzTraP2, band interpolation and Boltzmann transport (8 atoms, 2 bands, 592 irreducible k-points): 6 s on 4 vCPUs (AMD EPYC).", "Together these used 15 vCPU-minutes."]}}